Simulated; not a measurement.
{"what": "Decomposition of CH3N(CH3)CHCH2 in the gas", "formula": "C4H9N", "about": "The first step by which one uncharged molecule falls into two, in the gas, which competes with atomic layer deposition. Routes of several steps, chains of radicals, reactions between molecules and those on surfaces weren't searched, and any of them can be far faster. The molecule is a precursor, a co-reactant or a possible by-product of a cycle that deposits a conductor, and may never have been made. Formulas show which atoms are joined, and no multiple bonds.", "method": {"program": "The DFT code, in Gaussian basis sets, with all electrons and scalar relativity (X2C), but for the values that are marked as in plane waves.", "search": "The learned potential OrbMol-v2 searched each species' shapes, conformers and spins. It also ranked the breaking of every bond outside a ring, and the usual eliminations, in which an atom or group moves through a ring of up to six to another that then leaves. It sought the saddles of up to six with low products. DFT followed the loss of each ligand from a metal, and what the potential found likeliest of the rest. Retro-ene steps, those that break two bonds of a ring, and most within one alkyl group weren't searched.", "structures": "The lowest few forms of each low spin, and the saddles, were relaxed in PBE0-D3(BJ), which also gave the harmonic vibrations. That used x2c-TZVPPall on C and H, and the energies' basis on other atoms.", "energies": "Single points on those structures, each with a search for lower electronic states, in x2c-TZVPPall (quadruple zeta from K on) with added diffuse functions, and with no counterpoise correction. Open shells are unrestricted, and so is a singlet where that lowers it. Each species has the spin that is lowest in ωB97M-V, which is the main method, and a saddle has the molecule's. ωB97M(2) is a double hybrid, which can fail badly for a partly filled d shell.", "CCSD(T)": "On restricted Hartree–Fock orbitals, in x2c-TZVPPall, plus MP2's change on going to x2c-QZVPPall with added diffuse functions. Hf to Hg instead have cc-pwCVTZ-PP and cc-pwCVQZ-PP, with core potentials. The valence is correlated, with any shells just under it. It isn't extrapolated to a complete basis.", "plane_waves": "Four functionals that are used on metals' surfaces are shown for comparison, and enter no rate. They are PAW single points on the same structures and spins, with 10 Å or more between periodic images, and cutoffs centred on 510 or 570 eV. RPBE has no dispersion, and optB88-vdW is close kin to rev-vdW-DF2, so their agreement shows little.", "thermal_terms": "An ideal gas of rigid rotors with unscaled harmonic vibrations, in one conformer. The entropy of modes under about 100 cm⁻¹ is damped by Grimme's formula. All the methods share these terms, and the spin–orbit shift.", "charges_and_bond_orders": "Intrinsic charges come from the DFT code's own form of intrinsic atomic orbitals, and bond orders are Wiberg–Mayer indices in similar orbitals.", "rates": "A channel with a saddle has transition-state theory's rate, with no tunnelling. One without is a rough ceiling, as no path was calculated: the equilibrium constant, times the rate at which its products would rejoin at every collision of hard spheres 5 Å across. That ceiling and kT/h cap every channel. A barrier to rejoining, a change of spin or the need to line up can make the real rate lower by powers of ten. Each is then slowed to 100 Pa of N2 by Lindemann and Hinshelwood's formula, with strong collisions and harmonic states. They're forward rates alone, and an error of 10 kJ/mol changes one 8-fold at 300 °C. The shared entropies' error can be tenfold too, and isn't in the spread."}, "check_against_measurements": "On 36 measured main-group bond enthalpies (nearly all to H, halogens or alkyls, and none of them to Ga or In), ωB97M-V is off by a mean of 10 kJ/mol (3.1%), and passes the marks that were set beforehand. Against 5 measured rates of silanes' and aluminium alkyls' eliminations at high pressure, the rates were off by a mean factor of 18.1 in ωB97M-V, 19.8 in PBE0-D3(BJ) and 86.0 in r²SCAN-D4. As free-energy barriers, in ωB97M-V, 8 differences between them of over 0.2 eV (0.68 on average) were 29% off, and 100% had the right sign. So ωB97M-V missed our pass mark (tenfold, with differences under 50% off and 85% right in sign). No transition metal's rate was checked, nor the slowing at low pressure.", "searched": {"starts_of_the_molecule": 32, "channels_ranked_by_the_learned_potential": 7, "saddles_sought": 1, "saddles_that_it_found": 0}, "doubts": ["A molecule with a ring or a multiple bond often falls apart fastest by a shift of hydrogen, a retro-ene step or its ring's opening, which the total lacks.", "Some of these results are doubtful; see the notes after them."], "channels": [{"reaction": "CH3N(CH3)CHCH2 → CH3NCHCH2 + CH3", "how": "a covalent bond breaks", "products_less_the_molecule": {"enthalpy_at_298_K_kJ_per_mol": {"ωB97M-V": 290.4, "PBE0-D3(BJ)": 280.6, "r²SCAN-D4": 251.5, "ωB97M(2)": 295.2, "CCSD(T)": 285.1}, "agreement": "They agree on its sign, and span 44 kJ/mol, or 15% of ωB97M-V's.", "the_same_in_plane_waves": {"rev-vdW-DF2": 283.5, "r²SCAN+rVV10": 253.8, "optB88-vdW": 274.0, "RPBE": 239.1}, "PBE0-D3(BJ)_entropy_at_298_K_and_1_bar_J_per_mol_K": 164}, "ceiling_on_the_forward_rate_at_300_°C": {"log10_per_s_in_100_Pa_of_N2": {"ωB97M-V": -7.8, "PBE0-D3(BJ)": -6.9, "r²SCAN-D4": -4.2, "ωB97M(2)": -8.2, "CCSD(T)": -7.3}, "in_ωB97M-V": {"at_high_pressure": {"log10_per_s": -7.8, "Arrhenius_energy_kJ_per_mol": 291, "log10_of_the_prefactor_per_s": 18.7}, "log10_of_the_share_of_10_Pa_of_this_reactant_that_this_step_alone_would_split_at_equilibrium": -6.9}}}, {"reaction": "CH3N(CH3)CHCH2 → CH3N(CH2)CHCH2 + H", "how": "a covalent bond breaks", "products_less_the_molecule": {"enthalpy_at_298_K_kJ_per_mol": {"ωB97M-V": 376.3, "PBE0-D3(BJ)": 361.3, "r²SCAN-D4": 356.3, "ωB97M(2)": 380.0, "CCSD(T)": 379.8}, "agreement": "They agree on its sign, and span 24 kJ/mol, or 6% of ωB97M-V's.", "the_same_in_plane_waves": {"rev-vdW-DF2": 366.3, "r²SCAN+rVV10": 356.6, "optB88-vdW": 363.6, "RPBE": 346.3}, "PBE0-D3(BJ)_entropy_at_298_K_and_1_bar_J_per_mol_K": 117}, "ceiling_on_the_forward_rate_at_300_°C": {"log10_per_s_in_100_Pa_of_N2": {"ωB97M-V": -17.5, "PBE0-D3(BJ)": -16.1, "r²SCAN-D4": -15.6, "ωB97M(2)": -17.8, "CCSD(T)": -17.8}, "in_ωB97M-V": {"at_high_pressure": {"log10_per_s": -17.5, "Arrhenius_energy_kJ_per_mol": 379, "log10_of_the_prefactor_per_s": 17.1}, "log10_of_the_share_of_10_Pa_of_this_reactant_that_this_step_alone_would_split_at_equilibrium": -12.0}}}, {"reaction": "CH3N(CH3)CHCH2 → HN(CH3)2 + C2H2", "how": "an elimination", "products_less_the_molecule": {"enthalpy_at_298_K_kJ_per_mol": {"ωB97M-V": 165.9, "PBE0-D3(BJ)": 191.4, "r²SCAN-D4": 184.2, "ωB97M(2)": 161.8, "CCSD(T)": 156.6}, "agreement": "They agree on its sign, and span 35 kJ/mol, or 21% of ωB97M-V's.", "the_same_in_plane_waves": {"rev-vdW-DF2": 180.5, "r²SCAN+rVV10": 186.6, "optB88-vdW": 175.8, "RPBE": 150.2}, "PBE0-D3(BJ)_entropy_at_298_K_and_1_bar_J_per_mol_K": 146}, "saddle": "In 48 tries the learned potential found no saddle that joins these, which doesn't show that there is none. It has no rate."}], "these_channels_together": {"conditions": "10 Pa of the vapour in 100 Pa of N2. In ωB97M-V at 300 °C the fastest is CH3N(CH3)CHCH2 → CH3NCHCH2 + CH3, which has only a ceiling. It's for single molecules, with no oligomer counted.", "fastest_of_them_at_300_°C": "the same in every method", "log10_of_the_ceiling_on_the_forward_rate_per_s": {"100 °C": {"ωB97M-V": -21.9, "PBE0-D3(BJ)": -20.6, "r²SCAN-D4": -16.5, "ωB97M(2)": -22.6, "CCSD(T)": -21.2}, "200 °C": {"ωB97M-V": -13.4, "PBE0-D3(BJ)": -12.3, "r²SCAN-D4": -9.1, "ωB97M(2)": -13.9, "CCSD(T)": -12.8}, "300 °C": {"ωB97M-V": -7.8, "PBE0-D3(BJ)": -6.9, "r²SCAN-D4": -4.2, "ωB97M(2)": -8.2, "CCSD(T)": -7.3}, "400 °C": {"ωB97M-V": -3.8, "PBE0-D3(BJ)": -3.1, "r²SCAN-D4": -0.9, "ωB97M(2)": -4.2, "CCSD(T)": -3.4}}, "spread_across_methods_in_powers_of_ten": {"100 °C": 6.1, "200 °C": 4.8, "300 °C": 4.0, "400 °C": 3.3}, "°C_at_which_the_ceiling_on_the_forward_rate_reaches_0.01_per_s": {"ωB97M-V": 460, "PBE0-D3(BJ)": 435, "r²SCAN-D4": 365, "ωB97M(2)": 470, "CCSD(T)": 445}, "°C_at_which_CH3N(CH3)CHCH2 → CH3NCHCH2 + CH3_alone_would_split_1%_of_10_Pa_of_its_reactant_at_equilibrium": {"ωB97M-V": 630, "PBE0-D3(BJ)": 600, "r²SCAN-D4": 510, "ωB97M(2)": 645, "CCSD(T)": 615}}, "species": [{"species": "CH3N(CH3)CHCH2", "spin_in_ωB97M-V": "singlet", "in_PBE0-D3(BJ)": {"bond_lengths_Å": {"C–H": [1.08, 1.09, 1.1], "C–C": [1.34], "C–N": [1.37, 1.44]}, "dipole_moment_D": 1.58, "highest_filled_level_eV": -5.69, "orbital_gap_eV": 5.49, "zero_point_energy_kJ_per_mol": 329.9, "entropy_at_298_K_J_per_mol_K": 325, "atoms_Å": "C 0.000 0.000 0.000; H -0.305 0.300 0.993; H 0.945 -0.514 -0.099; C -0.746 0.217 -1.088; H -0.373 -0.089 -2.061; N -2.002 0.771 -1.144; C -2.552 1.302 0.071; H -3.590 1.592 -0.099; H -2.532 0.541 0.852; H -1.999 2.181 0.436; C -2.360 1.474 -2.350; H -1.958 2.497 -2.382; H -3.447 1.532 -2.437; H -1.978 0.932 -3.216"}}, {"species": "CH3NCHCH2", "spin_in_ωB97M-V": "doublet", "in_PBE0-D3(BJ)": {"bond_lengths_Å": {"C–H": [1.08, 1.09, 1.1], "C–C": [1.39], "C–N": [1.31, 1.43]}, "atoms_Å": "C 0.000 0.000 0.000; H 0.570 -0.540 0.744; H 0.524 0.525 -0.787; C -1.385 0.010 0.068; H -1.939 0.566 -0.700; N -2.029 -0.619 1.014; C -3.458 -0.543 0.990; H -3.863 0.050 0.159; H -3.872 -1.555 0.938; H -3.812 -0.119 1.935"}}, {"species": "CH3", "spin_in_ωB97M-V": "doublet", "in_PBE0-D3(BJ)": {"bond_lengths_Å": {"C–H": [1.08]}, "atoms_Å": "C 0.000 0.000 0.000; H 0.208 0.568 0.894; H -0.318 -1.029 0.076; H 0.110 0.460 -0.970"}}, {"species": "CH3N(CH2)CHCH2", "spin_in_ωB97M-V": "doublet", "in_PBE0-D3(BJ)": {"bond_lengths_Å": {"C–H": [1.08, 1.09], "C–C": [1.34], "C–N": [1.37, 1.44]}, "atoms_Å": "C 0.000 0.000 0.000; H -0.468 -0.774 -0.589; H 1.080 0.036 0.013; C -0.771 0.866 0.674; H -1.851 0.779 0.637; N -0.337 1.908 1.448; C -1.202 2.662 2.198; H -0.827 3.565 2.648; H -2.259 2.498 2.063; C 1.080 2.131 1.562; H 1.257 3.030 2.148; H 1.570 1.285 2.055; H 1.525 2.256 0.572"}}, {"species": "H", "spin_in_ωB97M-V": "doublet"}, {"species": "HN(CH3)2", "spin_in_ωB97M-V": "singlet", "in_PBE0-D3(BJ)": {"bond_lengths_Å": {"C–H": [1.09, 1.1], "C–N": [1.45], "N–H": [1.01]}, "atoms_Å": "C 0.000 0.000 0.000; H -0.868 -0.658 0.091; H -0.229 0.743 -0.765; H 0.844 -0.614 -0.354; N 0.241 0.653 1.266; H 0.952 1.363 1.157; C 0.626 -0.271 2.308; H 1.496 -0.897 2.051; H -0.209 -0.944 2.522; H 0.853 0.274 3.225"}}, {"species": "C2H2", "spin_in_ωB97M-V": "singlet", "in_PBE0-D3(BJ)": {"bond_lengths_Å": {"C–H": [1.06], "C–C": [1.2]}, "atoms_Å": "C 0.000 0.000 0.000; H 0.705 0.551 0.575; C -0.793 -0.620 -0.647; H -1.498 -1.171 -1.223"}}], "relaxed_again_in_plane_waves": {"method": "From the same search, relaxed in rev-vdW-DF2 with the spin held, and with vibrations by finite differences. Its entropy is harmonic, at 1 bar, with softer modes raised to 50 cm⁻¹.", "species": [{"species": "CH3N(CH3)CHCH2", "in_rev-vdW-DF2": {"spin": "singlet", "entropy_at_298_K_J_per_mol_K": 321, "wavenumbers_cm⁻¹_(imaginary_as_negative)": "152 209 220 281 316 416 557 678 759 791 948 992 1049 1086 1092 1128 1241 1294 1338 1394 1400 1429 1432 1436 1457 1476 1631 2857 2863 2974 2978 3023 3026 3057 3083 3166"}}]}, "notes_on_the_results": {"doubts": ["The total lacks CH3N(CH3)CHCH2 → HN(CH3)2 + C2H2, which has no rate but may be faster."]}, "run_times": ["search over shapes, conformers and spins, with the learned potential OrbMol-v2, 6 runs (4 to 14 atoms): 12 to 49 s each on 4 vCPUs (AMD EPYC, Intel Xeon).", "rev-vdW-DF2 relaxations and vibrations in plane waves, in the DFT code (14 atoms): 629 s on 8 vCPUs (AMD EPYC).", "single points in four functionals in plane waves, in the DFT code, 8 runs (1 to 14 atoms): 61 to 161 s each on 8 vCPUs (AMD EPYC).", "PBE0-D3(BJ) relaxations and vibrations, in the DFT code, 7 runs (1 to 14 atoms): 3 to 91 s each on 4 vCPUs (AMD EPYC).", "single points in four functionals, with PBE0's charges and bond orders, in the DFT code, 7 runs (1 to 14 atoms): 4 to 96 s each on 4 vCPUs (AMD EPYC).", "survey of the ways to fall apart, with the learned potential OrbMol-v2 (14 atoms): 33 s on 4 vCPUs (AMD EPYC).", "CCSD(T) in a triple-zeta basis, and MP2 in a quadruple-zeta one, in the DFT code, 2 runs (13 to 14 atoms): 32 to 132 s each on 16 vCPUs (AMD EPYC).", "CCSD(T) in a triple-zeta basis, and MP2 in a quadruple-zeta one, in the DFT code, 2 runs (10 atoms): 8 to 83 s each on 8 vCPUs (AMD EPYC).", "CCSD(T) in a triple-zeta basis, and MP2 in a quadruple-zeta one, in the DFT code, 3 runs (1 to 4 atoms): 2 to 6 s each on 4 vCPUs (AMD EPYC).", "search for a saddle point, with the learned potential OrbMol-v2 (14 atoms): 367 s on 4 vCPUs (AMD EPYC)."]}